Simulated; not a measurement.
{"formula": "PrTaO4", "space_group": "P2_1/c", "property": "phonon spectrum", "method": {"name": "harmonic phonons by finite displacements in r²SCAN", "program": "Our DFT code for the forces and phonopy 4.13 for the interpolation, with our own scripts for the force constants and sums", "known_error": "In our tests of r²SCAN on insulators without moments, the highest optical frequency at Γ, without any longitudinal shift, was typically 1.3% from the measured one (91 crystals) and the entropy at 298 K 1.2% (62), with nine in ten within about 6 and 4%, but one soft polar mode was 30% too low."}, "notes": ["The force constants are from frozen waves at 8 distinct wavevectors, on a superlattice that is at least 11 Å across.", "The LO–TO splitting is from Born charges and ε∞ found by perturbation theory in our DFT code with r²SCAN.", "The sums over the modes are given whether or not the crystal survives to each temperature, and leave out anharmonicity and thermal expansion.", "The sums also lack the part of the 4f electrons that are held in the core.", "An instability between the calculated wavevectors could be missed, as could a weak one to a uniform strain.", "The Debye temperature is that of a Debye spectrum with the same mean frequency, and can lie far from the usual one, which rests on the sound waves.", "The dispersion's lines are in the reciprocal axes of the conventional cell, and run from Γ up to the wave that doubles the primitive cell. A point with * is interpolated, which is least sure for the lowest branches, and can make a real mode imaginary. At ζ = 0 the longitudinal modes have their shift for that direction.", "Wavevectors q are in the reciprocal axes of the conventional cell.", "Our tests of these vibrations against measurement had no crystal with a partly filled 4f shell in the core.", "The values leave out spin–orbit coupling.", "The remaining notes are on the crystal's structure and ground state.", "A real form can lie above another if it is made at high pressure or temperature. DFT can also misrank two forms, as r²SCAN puts rutile above anatase, and hcp Co above bcc.", "Pr is calculated as trivalent, with its 4f electrons held in the core, so their moment and levels are left out. Its PAW file is pslibrary's, regenerated with an added f projector that was set by agreement with VASP.", "Pr's filled 4f level can really lie above the anions' bands, and narrow the gap greatly.", "The gap in r²SCAN is usually too narrow, unless a real 4f level lies inside it.", "The ground state's values with spin–orbit coupling are our DFT code's without it, plus the changes that VASP finds in r²SCAN, since our DFT code can't add it with our PAW files that hold 4f electrons in the core."], "caution": "The crystal's structure or ground state is in some doubt; see the notes after the results.", "values": {"has_imaginary_modes": false, "highest_frequency_cm-1": 863, "optical_frequencies_at_gamma_cm-1": [41, 53, 74, 77, 93, 98, 115, 117, 117, 129, 130, 136, 144, 156, 160, 162, 163, 182, 184, 190, 198, 199, 208, 219, 239, 260, 266, 274, 276, 277, 288, 289, 295, 304, 311, 320, 325, 332, 350, 354, 372, 378, 379, 387, 390, 410, 435, 439, 440, 461, 462, 479, 496, 512, 522, 548, 560, 565, 565, 594, 615, 620, 626, 631, 661, 745, 813, 836, 861], "frequencies_at_zone_boundary_cm-1": {"q = (1/2, 0, 0)": [19, 31, 47, 62, 86, 88, 92, 97, 98, 103, 111, 117, 123, 136, 140, 144, 146, 152, 163, 174, 183, 188, 197, 203, 206, 218, 234, 234, 253, 268, 273, 273, 276, 283, 287, 300, 317, 318, 320, 337, 340, 345, 357, 359, 387, 389, 389, 424, 426, 436, 438, 449, 462, 484, 489, 519, 523, 545, 545, 546, 568, 588, 601, 607, 616, 633, 648, 740, 745, 824, 835, 862], "q = (0, 0, 1/2)": [47, 47, 74, 74, 82, 82, 98, 98, 110, 110, 125, 125, 145, 145, 150, 150, 157, 157, 165, 165, 168, 168, 191, 191, 214, 214, 238, 238, 246, 246, 267, 267, 279, 279, 306, 306, 318, 318, 332, 332, 348, 348, 373, 373, 388, 388, 415, 415, 432, 432, 444, 444, 458, 458, 502, 502, 532, 532, 549, 549, 590, 590, 613, 613, 638, 638, 674, 674, 809, 809, 838, 838], "q = (0, 1/2, 0)": [51, 51, 66, 66, 79, 79, 93, 93, 103, 103, 108, 108, 120, 120, 144, 144, 153, 153, 161, 161, 188, 188, 210, 210, 212, 212, 225, 225, 261, 261, 276, 276, 298, 298, 308, 308, 311, 311, 332, 332, 339, 339, 383, 383, 394, 394, 414, 414, 421, 421, 438, 438, 482, 482, 493, 493, 527, 527, 532, 532, 559, 559, 612, 612, 628, 628, 681, 681, 792, 792, 851, 851], "q = (1/2, 1/2, 0)": [52, 52, 71, 71, 78, 78, 94, 94, 101, 101, 110, 110, 126, 126, 143, 143, 153, 153, 176, 176, 186, 186, 213, 213, 217, 217, 232, 232, 256, 256, 263, 263, 294, 294, 311, 311, 314, 314, 339, 339, 345, 345, 379, 379, 382, 382, 404, 404, 415, 415, 448, 448, 467, 467, 478, 478, 534, 534, 558, 558, 562, 562, 605, 605, 619, 619, 686, 686, 790, 790, 851, 851], "q = (1/2, 0, 1/2)": [58, 58, 79, 79, 88, 88, 98, 98, 109, 109, 127, 127, 141, 141, 150, 150, 162, 162, 165, 165, 175, 175, 186, 186, 227, 227, 244, 244, 247, 247, 260, 260, 264, 264, 306, 306, 320, 320, 324, 324, 342, 342, 365, 365, 400, 400, 417, 417, 423, 423, 451, 451, 478, 478, 501, 501, 532, 532, 549, 549, 595, 595, 620, 620, 623, 623, 678, 678, 802, 802, 842, 842], "q = (0, 1/2, 1/2)": [67, 67, 72, 72, 86, 86, 98, 98, 105, 105, 119, 119, 135, 135, 144, 144, 168, 168, 171, 171, 188, 188, 189, 189, 218, 218, 239, 239, 247, 247, 283, 283, 287, 287, 307, 307, 317, 317, 327, 327, 352, 352, 385, 385, 397, 397, 406, 406, 421, 421, 439, 439, 488, 488, 498, 498, 521, 521, 534, 534, 585, 585, 604, 604, 652, 652, 652, 652, 822, 822, 826, 826], "q = (1/2, 1/2, 1/2)": [71, 71, 74, 74, 91, 91, 94, 94, 121, 121, 122, 122, 136, 136, 145, 145, 172, 172, 175, 175, 185, 185, 187, 187, 231, 231, 242, 242, 250, 250, 279, 279, 284, 284, 308, 308, 324, 324, 336, 336, 354, 354, 356, 356, 393, 393, 407, 407, 417, 417, 448, 448, 468, 468, 474, 474, 544, 544, 552, 552, 587, 587, 607, 607, 631, 631, 664, 664, 823, 823, 824, 824]}, "dispersion_cm-1": {"(ζ, 0, 0)": {"ζ = 0": [0, 0, 0, 41, 53, 74, 78, 93, 98, 117, 117, 129, 130, 132, 144, 149, 156, 160, 162, 169, 182, 183, 190, 198, 208, 212, 219, 239, 260, 266, 274, 276, 277, 288, 295, 298, 311, 319, 320, 325, 332, 354, 372, 378, 379, 386, 387, 410, 435, 439, 440, 442, 461, 462, 496, 511, 522, 548, 560, 565, 565, 594, 602, 615, 620, 626, 631, 739, 745, 824, 836, 861], "ζ = 1/4*": [12, 24, 42, 56, 60, 77, 80, 94, 102, 113, 116, 124, 128, 135, 142, 142, 150, 154, 166, 170, 183, 186, 196, 200, 203, 216, 226, 238, 259, 268, 270, 275, 277, 284, 294, 299, 311, 313, 322, 333, 338, 352, 362, 367, 387, 387, 388, 418, 429, 438, 441, 447, 455, 469, 504, 511, 523, 539, 553, 563, 567, 592, 595, 615, 617, 626, 643, 740, 745, 824, 835, 862], "ζ = 1/2": [19, 31, 47, 62, 86, 88, 92, 97, 98, 103, 111, 117, 123, 136, 140, 144, 146, 152, 163, 174, 183, 188, 197, 203, 206, 218, 234, 234, 253, 268, 273, 273, 276, 283, 287, 300, 317, 318, 320, 337, 340, 345, 357, 359, 387, 389, 389, 424, 426, 436, 438, 449, 462, 484, 489, 519, 523, 545, 545, 546, 568, 588, 601, 607, 616, 633, 648, 740, 745, 824, 835, 862]}, "(0, ζ, 0)": {"ζ = 0": [0, 0, 0, 41, 53, 74, 77, 93, 98, 115, 117, 117, 129, 130, 136, 149, 156, 160, 163, 167, 182, 184, 195, 198, 199, 208, 220, 239, 260, 266, 275, 276, 288, 289, 290, 295, 304, 319, 325, 332, 350, 354, 372, 373, 379, 387, 390, 410, 410, 435, 440, 454, 462, 479, 496, 512, 522, 534, 548, 560, 565, 572, 615, 620, 625, 631, 661, 724, 745, 813, 844, 861], "ζ = 1/4*": [35, 45, 45, 67, 68, 87, 87, 94, 99, 112, 115, 117, 121, 123, 128, 137, 144, 156, 165, 171, 181, 185, 203, 203, 212, 214, 222, 227, 262, 269, 275, 281, 289, 290, 298, 304, 311, 322, 324, 325, 346, 348, 375, 384, 386, 390, 396, 409, 415, 433, 439, 440, 475, 481, 490, 513, 519, 531, 536, 554, 562, 563, 609, 620, 626, 627, 666, 703, 770, 807, 845, 858], "ζ = 1/2": [51, 51, 66, 66, 79, 79, 93, 93, 103, 103, 108, 108, 120, 120, 144, 144, 153, 153, 161, 161, 188, 188, 210, 210, 212, 212, 225, 225, 261, 261, 276, 276, 298, 298, 308, 308, 311, 311, 332, 332, 339, 339, 383, 383, 394, 394, 414, 414, 421, 421, 438, 438, 482, 482, 493, 493, 527, 527, 532, 532, 559, 559, 612, 612, 628, 628, 681, 681, 792, 792, 851, 851]}, "(0, 0, ζ)": {"ζ = 0": [0, 0, 0, 41, 53, 74, 93, 98, 103, 117, 117, 128, 129, 130, 136, 144, 156, 160, 162, 177, 182, 183, 190, 198, 208, 219, 239, 240, 266, 274, 276, 276, 277, 288, 289, 295, 311, 319, 325, 332, 345, 354, 372, 378, 379, 387, 387, 410, 432, 435, 439, 440, 461, 462, 496, 503, 522, 531, 548, 565, 565, 594, 615, 620, 626, 631, 657, 742, 745, 813, 836, 861], "ζ = 1/4*": [28, 40, 54, 65, 75, 81, 90, 95, 107, 110, 116, 128, 137, 138, 145, 148, 152, 153, 159, 173, 183, 187, 188, 190, 207, 219, 236, 237, 256, 262, 267, 273, 278, 285, 297, 309, 310, 320, 320, 337, 347, 360, 363, 383, 386, 386, 392, 416, 432, 436, 437, 444, 458, 461, 499, 502, 524, 537, 543, 559, 572, 598, 614, 616, 627, 645, 651, 708, 779, 819, 829, 856], "ζ = 1/2": [47, 47, 74, 74, 82, 82, 98, 98, 110, 110, 125, 125, 145, 145, 150, 150, 157, 157, 165, 165, 168, 168, 191, 191, 214, 214, 238, 238, 246, 246, 267, 267, 279, 279, 306, 306, 318, 318, 332, 332, 348, 348, 373, 373, 388, 388, 415, 415, 432, 432, 444, 444, 458, 458, 502, 502, 532, 532, 549, 549, 590, 590, 613, 613, 638, 638, 674, 674, 809, 809, 838, 838]}}, "density_of_states": {"bin_width_cm-1": 50, "percent_of_modes": [1, 10, 12, 10, 7, 8, 10, 7, 8, 5, 5, 4, 6, 2, 1, 1, 4, 1]}, "mean_frequency_cm-1": 341, "mean_frequency_by_element_cm-1": {"Pr": 138, "Ta": 176, "O": 434}, "debye_temperature_of_the_mean_frequency_K": 655, "widest_gap_cm-1": 0, "zero_point_energy_meV_per_atom": 63.5, "vibrational_free_energy_meV_per_atom": {"50 K": 63, "100 K": 61, "200 K": 51, "298 K": 33, "600 K": -60, "1000 K": -238}, "vibrational_entropy_J_per_K_mol_atoms": {"50 K": 1.8, "100 K": 5.9, "200 K": 14.2, "298 K": 21.3, "600 K": 36.4, "1000 K": 48.6}, "isochoric_heat_capacity_J_per_K_mol_atoms": {"50 K": 3.6, "100 K": 8.6, "200 K": 15.7, "298 K": 19.4, "600 K": 23.2, "1000 K": 24.3}, "isochoric_specific_heat_at_298_K_J_per_g_K": 0.302, "mean_on_site_force_constant_N_per_m": {"Pr": 206, "Ta": 477, "O": 210}, "rms_displacement_along_one_axis_at_298_K_Å": {"Pr": 0.074, "Ta": 0.063, "O": 0.083}, "rms_displacement_along_one_axis_at_0_K_Å": {"Pr": 0.033, "Ta": 0.028, "O": 0.056}, "rms_displacement_by_axis_at_298_K_Å": {"Pr": {"a": 0.087, "b": 0.07, "c": 0.062}, "Ta": {"a": 0.062, "b": 0.06, "c": 0.067}, "O": {"a": 0.086, "b": 0.084, "c": 0.078}}}, "structure": {"cell": {"a": 7.638, "b": 5.536, "c": 7.766, "beta": 100.51}, "sites": [["Pr", "4e", 0.1544, 0.2236, 0.4008], ["Ta", "4e", 0.334, 0.7324, 0.195], ["O", "4e", 0.1176, 0.5161, 0.17], ["O", "4e", 0.1684, 0.5107, 0.6321], ["O", "4e", 0.3336, 0.6562, 0.9457], ["O", "4e", 0.443, 0.0896, 0.7946]], "relaxed_in": "r²SCAN", "starting_structure": "a calculated one from the Materials Project"}, "ground_state": {"method": "r²SCAN", "program": "our DFT code", "energy_above_hull_meV_per_atom": 14, "magnetic_order_without_4f_moments": "none"}, "notes_on_the_results": {"notes": ["The optical frequencies at Γ are without the shift of the longitudinal modes, which takes none above the highest.", "The zone's boundary is listed only where a wave doubles the cell. The softest mode there has 45% of its kinetic energy on Ta, 40% on Pr and 15% on O.", "The spectrum has no gap wider than 6 cm⁻¹.", "The remaining notes are on the crystal's structure and ground state.", "The crystal lies 14 meV per atom above another structure of this formula, one built by analogy with a form of NdTaO₄, in space group P2/c."]}, "run_times": {"this_property": ["Our DFT code, r²SCAN single point, 37 runs (24 atoms, 32 k-points): 24 to 37 s each on 4 vCPUs (AMD EPYC), summing to 20 min.", "Our DFT code, r²SCAN single point, 126 runs (48 atoms, 16 k-points): 12 to 32 s each on 16 vCPUs (AMD EPYC), summing to 43 min.", "Our DFT code, r²SCAN DFPT permittivity and Born charges with their ground state (24 atoms, 32 k-points, 256-point k-mesh for the field's response in a reduced basis): 4.7 min on 16 vCPUs (AMD EPYC).", "phonopy, phonon spectrum and thermal properties from given force constants (24 atoms): 7 s on 4 vCPUs (AMD EPYC).", "phonopy, phonon density of states from given force constants (24 atoms): 3 s on 4 vCPUs (AMD EPYC).", "phonopy, phonon dispersion from given force constants (24 atoms): 3 s on 4 vCPUs (AMD EPYC).", "Together these used 14 vCPU-hours."]}}